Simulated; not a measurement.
{"material": "ZrO2 with Sr on 3.12% of the cation sites and compensating vacancies on 1.56% of the O sites, as a (001) film at -1% biaxial strain", "series": ["Fluorite oxides with 1 Sr on cation sites and 1 anion vacancy, in a cell of 32 formula units, as a (001) film at -1% strain: the host changes", "ZrO2 with 1 Sr on cation sites and 1 anion vacancy, in a cell of 32 formula units, as a (001) film: the strain changes", "ZrO2 with 1 X on cation sites and 1 anion vacancy, in a cell of 32 formula units, as a (001) film at -1% strain: the element X changes"], "method": "Plane-wave PAW DFT in our DFT code, with static nuclei, in a neutral periodic cell of 32 formula units, Zr31SrO63. Structures were searched with the learned potential PET-MAD, which also proposed the steps, and relaxed on r²SCAN+rVV10's forces at the k-point (¼, ¼, ¼). Values in r²SCAN, PBEsol and LDA are each relaxed again in that functional, on its own lattice, and HSE06's are single points on the r²SCAN+rVV10 structures. Energies, gaps and charges are taken on four k-points that include Γ, after a search for lower electronic states, which also tries spin in the main method, and in the others if the gap is narrow. A gap is between the last filled and the first empty level there, a defect's included. The smooth cutoff is centred at 570 eV, or 510 eV in HSE06. The film is a bulk cell with no surfaces, whose plane is held at this strain from the same composition's stress-free polar phase (positive is tensile). It can stretch and shear out of that plane. The polar phase's long axis is a, its polar and spacer layers alternate along b, and its polar axis is c. Space groups are those of the pure oxides. The starting state was tested for a plateau by relaxing its atoms further, towards 0.001 eV/Å, and then its cell if they moved, and any fall of over 0.5 meV per formula unit was kept. The reversed states and any minimum on a route weren't tested so. The cations are in one fixed quasi-random arrangement. Coordinations are Hoppe's effective ones, with their weighted bond lengths. The dopants' and vacancies' sites aren't searched again in the reversed state, so it can differ in energy. Uniform reversal is a climbing elastic band on which the rows of anions along c are held in step, as is the ions' net shift along a and b. The atoms are otherwise free. A barrier is its top over the starting state. That top wasn't tested for a second unstable direction, so a lower way may lie beside it. The polarisation is half the charge that a reversal moves along c, by Berry phases. Those phases, and the images' and the reversed state's energies, are at (¼, ¼, ¼). The steepest slope is the field along c at which the band's own path would run downhill throughout. Nothing is relaxed in a field, so it only estimates the intrinsic coercive field. Real films switch by nuclei and moving walls, at lower fields. The free path holds no atoms, and its barrier depends on the cell's size. It was searched with PET-MAD, on which its way between the saddles rests. The other methods have only the saddle that is highest in the main one.", "known_errors": ["The checks against measurements give mean differences, for r²SCAN+rVV10 unless another method is named. Our marks were set beforehand. A value's is in brackets, and changes between compositions or stresses have to be within 50% of their size, with 80% going the right way.", "The polarisation by the tetragonal route, against spontaneous ones inferred from Y-doped HfO2 films: 12% off on 3 values (mark 20%). This met our marks.", "That polarisation, against √3 times the remanent one of (111) HfO2 films with Ce, Y or Zr: 2.1 times as large on 5 values (mark 20%); the changes are 46% off; 2 of 2 go the right way. This missed our marks. A remanent value counts only the part of a film that is polar and switches.", "The steepest slope of a uniform reversal's energy against its polarisation, on the route where it's least, against the coercive fields along c of (111) HfO2 films with Ce, Y or Zr: 7.7 times as large on 5 values (mark 50%). This missed our marks. Films switch by nuclei and moving walls.", "Barriers have no measured values. Other dopants weren't checked, nor the effects of vacancies or strain.", "VASP's r²SCAN+rVV10 differs by 4% on 22 barriers (of 74 meV per formula unit on average).", "In undoped crystals, on 24 barriers (of 106 meV per formula unit on average), the differences from the RPA are 5% for r²SCAN+rVV10, 7% for r²SCAN, 5% for PBEsol, 9% for LDA and 12% for HSE06.", "The free path is searched twice, the second time harder, and the lower sound one is kept. ", "Our DFT code warns that the Berry phases' mesh is coarse, but 2×2×4 k-points changed 15 polarisations by 0.3% at most.", "Another quasi-random arrangement of the dopants changed 48 uniform barriers by 11% on average, and 37 meV per formula unit at most."], "starting_state": {"r²SCAN+rVV10": {"a_b_c_A": [5.229, 5.015, 5.14], "volume_per_cation_site_A3": 33.7, "by_element": {"Sr": {"coordination": 6.3, "bond_A": 2.435, "bader_charge_e": 1.59}, "Zr": {"coordination": 6.7, "bond_A": 2.136, "bader_charge_e": 2.68}, "O": {"coordination": 3.4, "bond_A": 2.136, "bader_charge_e": -1.35}}, "mean_anion_shifts_from_fluorite_A": {"tetragonal_along_a": 0.344, "polar_along_c": 0.291, "antipolar_along_c": 0.286}, "mean_stress_in_the_plane_GPa": -4.5}, "gap_eV": {"r²SCAN+rVV10": 4.01, "HSE06": 5.12}}, "uniform_reversal": {"by the tetragonal structure": {"motion": "The threefold oxygens go back through their fluorite sites, and the same layers end polar.", "barrier_meV_per_formula_unit": {"r²SCAN+rVV10": 41.0, "r²SCAN": 39.6, "PBEsol": 38.0, "LDA": 31.1, "HSE06": 37.0}, "polarisation_uC_per_cm2": {"r²SCAN+rVV10": 51.1, "r²SCAN": 49.6, "PBEsol": 51.7, "LDA": 50.8}, "steepest_slope_as_a_field_there_and_back_MV_per_cm": {"r²SCAN+rVV10": [8.6, 4.3], "r²SCAN": [8.4, 4.4], "PBEsol": [8.1, 4.4], "LDA": [7.5, 6.1]}, "reversed_state's_energy_meV_per_formula_unit": {"r²SCAN+rVV10": 29.2, "r²SCAN": 27.2, "PBEsol": 25.6, "LDA": 26.2}, "r²SCAN+rVV10": {"tetragonal_minimum": "yes", "anions'_mean_travel_against_the_cations_A": 0.541, "effective_charge_of_an_anion_over_that_travel_e": -2.02, "images": {"charge_switched_uC_per_cm2": [0.0, 6.7, 13.5, 21.2, 28.8, 39.6, 50.6, 62.2, 72.1, 81.9, 88.6, 95.5, 102.2], "energy_meV_per_formula_unit": [0.0, 5.8, 17.9, 28.6, 32.3, 26.6, 20.2, 26.3, 36.2, 40.9, 38.6, 32.7, 29.2], "largest_force_left_eV_per_A": 0.03}}, "top": {"r²SCAN+rVV10": {"a_b_c_A": [5.229, 5.015, 5.148], "angles_deg": [90.7, 89.9, 90.0], "volume_per_cation_site_A3": 33.74, "by_element": {"Sr": {"coordination": 6.7, "bond_A": 2.398, "bader_charge_e": 1.58}, "Zr": {"coordination": 6.4, "bond_A": 2.131, "bader_charge_e": 2.69}, "O": {"coordination": 3.3, "bond_A": 2.135, "bader_charge_e": -1.35}}, "mean_anion_shifts_from_fluorite_A": {"tetragonal_along_a": 0.293, "polar_along_c": -0.137, "antipolar_along_c": -0.114}, "mean_stress_in_the_plane_GPa": -5.1}, "gap_eV": {"r²SCAN+rVV10": 4.18, "HSE06": 5.3}}}, "with the layers changing roles": {"motion": "The spacer layers turn polar as the polar ones turn into spacers. Halfway is the Pbcn structure, or the tetragonal one where the antipolar shift vanishes.", "barrier_meV_per_formula_unit": {"r²SCAN+rVV10": 49.6, "r²SCAN": 47.5, "PBEsol": 46.7, "LDA": 44.1, "HSE06": 45.5}, "polarisation_uC_per_cm2": {"r²SCAN+rVV10": 52.1, "r²SCAN": 50.3, "PBEsol": 52.5, "LDA": 53.7}, "steepest_slope_as_a_field_there_and_back_MV_per_cm": {"r²SCAN+rVV10": [9.0, 7.3], "r²SCAN": [8.9, 7.1], "PBEsol": [8.6, 6.9], "LDA": [8.1, 6.4]}, "reversed_state's_energy_meV_per_formula_unit": {"r²SCAN+rVV10": 24.9, "r²SCAN": 23.4, "PBEsol": 23.6, "LDA": 25.2}, "antipolar_shift_near_halfway_A": {"r²SCAN+rVV10": 0.03, "r²SCAN": 0.02, "PBEsol": 0.02, "LDA": 0.01}, "r²SCAN+rVV10": {"anions'_mean_travel_against_the_cations_A": 0.553, "effective_charge_of_an_anion_over_that_travel_e": -2.01, "images": {"charge_switched_uC_per_cm2": [0.0, 11.0, 21.5, 31.5, 40.6, 47.7, 51.6, 56.7, 62.5, 70.8, 80.1, 93.1, 104.1], "energy_meV_per_formula_unit": [0.0, 13.4, 31.3, 37.0, 33.0, 28.5, 27.4, 28.3, 33.5, 43.5, 49.4, 36.9, 24.9], "largest_force_left_eV_per_A": 0.03}}, "top": {"r²SCAN+rVV10": {"a_b_c_A": [5.229, 5.015, 5.151], "angles_deg": [90.4, 89.7, 90.0], "volume_per_cation_site_A3": 33.76, "by_element": {"Sr": {"coordination": 6.7, "bond_A": 2.412, "bader_charge_e": 1.59}, "Zr": {"coordination": 6.4, "bond_A": 2.129, "bader_charge_e": 2.69}, "O": {"coordination": 3.2, "bond_A": 2.132, "bader_charge_e": -1.35}}, "mean_anion_shifts_from_fluorite_A": {"tetragonal_along_a": 0.294, "polar_along_c": -0.127, "antipolar_along_c": 0.125}, "mean_stress_in_the_plane_GPa": -5.2}, "gap_eV": {"r²SCAN+rVV10": 4.16, "HSE06": 5.27}}}, "across the cation planes": {"motion": "The threefold oxygens go on through a plane of cations, by the Pbcm structure. That moves charge the opposite way to the other two routes.", "barrier_meV_per_formula_unit": {"r²SCAN+rVV10": 127.9, "r²SCAN": 137.6, "PBEsol": 132.9, "LDA": 134.1, "HSE06": 156.3}, "polarisation_uC_per_cm2": {"r²SCAN+rVV10": 63.5, "r²SCAN": 64.6, "PBEsol": 63.8, "LDA": 64.3}, "steepest_slope_as_a_field_there_and_back_MV_per_cm": {"r²SCAN+rVV10": [15.1, 15.1], "r²SCAN": [15.4, 15.4], "PBEsol": [15.5, 15.5], "LDA": [16.0, 16.0]}, "reversed_state's_energy_meV_per_formula_unit": {"r²SCAN+rVV10": -0.1, "r²SCAN": -0.1, "PBEsol": -0.1, "LDA": -0.1}, "r²SCAN+rVV10": {"anions'_mean_travel_against_the_cations_A": 0.683, "effective_charge_of_an_anion_over_that_travel_e": -1.98, "images": {"charge_switched_uC_per_cm2": [0.0, 7.9, 18.2, 31.0, 46.5, 63.5, 80.5, 96.0, 108.8, 119.1, 127.0], "energy_meV_per_formula_unit": [0.0, 7.3, 32.8, 73.1, 111.0, 127.5, 110.9, 73.1, 32.9, 7.3, -0.1], "largest_force_left_eV_per_A": 0.08}}, "top": {"r²SCAN+rVV10": {"a_b_c_A": [5.229, 5.015, 5.052], "volume_per_cation_site_A3": 33.12, "by_element": {"Sr": {"coordination": 6.0, "bond_A": 2.443, "bader_charge_e": 1.59}, "Zr": {"coordination": 6.0, "bond_A": 2.114, "bader_charge_e": 2.67}, "O": {"coordination": 3.0, "bond_A": 2.104, "bader_charge_e": -1.34}}, "mean_anion_shifts_from_fluorite_A": {"tetragonal_along_a": 0.357, "polar_along_c": 0.621, "antipolar_along_c": 0.621}, "mean_stress_in_the_plane_GPa": -3.7}, "gap_eV": {"r²SCAN+rVV10": 3.83, "HSE06": 4.89}}}}, "easiest_uniform_route": {"r²SCAN+rVV10": "by the tetragonal structure", "r²SCAN": "by the tetragonal structure", "PBEsol": "by the tetragonal structure", "LDA": "by the tetragonal structure", "HSE06": "by the tetragonal structure"}, "lowest_free_path_found": {"search": "PET-MAD relaxed 14 paths, towards 3 reversed states. The one that was kept, by its r²SCAN+rVV10 top, began as the route across the cation planes, taken by single rows of oxygen. It has 8 high summits in PET-MAD, of which r²SCAN+rVV10 refined 1.", "barrier_meV_per_formula_unit": {"r²SCAN+rVV10": 28.8, "r²SCAN": 28.4, "PBEsol": 25.9, "LDA": 29.9, "HSE06": 31.0}, "PET-MAD": {"deepest_well_on_the_way_under_both_polar_states_meV_per_formula_unit": 19}, "r²SCAN+rVV10": {"barrier_eV_per_cell": 0.92, "barrier_over_the_lowest_uniform_one": 0.7, "rows_of_oxygen_at_the_top": {"under a fifth of the way": 4, "on their way": 4, "over four fifths of the way": 0}}, "top": {"r²SCAN+rVV10": {"a_b_c_A": [5.229, 5.015, 5.162], "angles_deg": [87.6, 90.1, 90.0], "volume_per_cation_site_A3": 33.81, "by_element": {"Sr": {"coordination": 6.2, "bond_A": 2.439, "bader_charge_e": 1.59}, "Zr": {"coordination": 6.5, "bond_A": 2.133, "bader_charge_e": 2.68}, "O": {"coordination": 3.3, "bond_A": 2.132, "bader_charge_e": -1.34}}, "mean_anion_shifts_from_fluorite_A": {"tetragonal_along_a": 0.335, "polar_along_c": 0.423, "antipolar_along_c": 0.428}, "mean_stress_in_the_plane_GPa": -3.6}, "gap_eV": {"r²SCAN+rVV10": 4.1, "HSE06": 5.22}}}, "changes": {"from": "ZrO2 with Sr on 3.12% of the cation sites and compensating vacancies on 1.56% of the O sites, as a (001) film at 0% biaxial strain", "the barrier to uniform reversal by the tetragonal structure, in meV per formula unit": {"r²SCAN+rVV10": 2.1, "PBEsol": 0.9, "LDA": -4.0, "HSE06": 1.5, "methods_agree_on_the_sign": "no among these, but there is no value in r²SCAN", "note": "The other case's record lists a doubt on this."}, "the barrier to uniform reversal with the layers changing roles, in meV per formula unit": {"r²SCAN+rVV10": 3.1, "r²SCAN": 3.8, "PBEsol": 1.8, "LDA": 0.0, "HSE06": 2.6, "methods_agree_on_the_sign": "too close to tell"}, "the barrier to uniform reversal across the cation planes, in meV per formula unit": {"r²SCAN+rVV10": -2.7, "r²SCAN": -4.9, "PBEsol": -2.2, "LDA": 1.4, "HSE06": -5.6, "methods_agree_on_the_sign": "too close to tell"}, "the barrier on the lowest free path found, in meV per formula unit": {"r²SCAN+rVV10": -3.2, "r²SCAN": -3.7, "PBEsol": -2.7, "LDA": -1.8, "HSE06": -3.6, "methods_agree_on_the_sign": "too close to tell"}, "the polarisation that reverses by the tetragonal structure, in μC/cm²": {"r²SCAN+rVV10": 3.0, "r²SCAN": 3.3, "PBEsol": 2.8, "LDA": 0.3, "methods_agree_on_the_sign": "too close to tell"}, "the polarisation that reverses across the cation planes, in μC/cm²": {"r²SCAN+rVV10": -1.0, "r²SCAN": -1.3, "PBEsol": -0.8, "LDA": -0.3, "methods_agree_on_the_sign": "too close to tell"}}, "r²SCAN+rVV10_structure_at_the_top_by_the_tetragonal_structure": {"cell_A": [[10.457, 0.0, 0.0], [0.0, 10.03, 0.0], [0.011, -0.126, 10.294]], "fractional_positions": {"Sr": "0.9917 0.9959 0.0187", "Zr": "0.9961 0.0058 0.5296; 0.0074 0.2383 0.2738; 0.0107 0.2477 0.7765; 0.9927 0.5069 0.0292; 0.9941 0.4965 0.5181; 0.0065 0.7493 0.2815; 0.0227 0.7328 0.7633; 0.2532 0.0010 0.2726; 0.2624 0.0121 0.7815; 0.2379 0.2468 0.0279; 0.2413 0.2479 0.5269; 0.2569 0.5064 0.2803; 0.2671 0.5099 0.7836; 0.2366 0.7451 0.0329; 0.2463 0.7532 0.5267; 0.4910 0.0078 0.0301; 0.4890 0.0074 0.5274; 0.5047 0.2451 0.2777; 0.5115 0.2538 0.7784; 0.4893 0.5097 0.0338; 0.4917 0.5072 0.5277; 0.5101 0.7453 0.2847; 0.5193 0.7487 0.7814; 0.7548 0.0063 0.2781; 0.7445 0.0158 0.7653; 0.7383 0.2417 0.0280; 0.7426 0.2523 0.5220; 0.7588 0.5031 0.2771; 0.7655 0.5106 0.7794; 0.7376 0.7424 0.0389; 0.7516 0.7529 0.5298", "O": "0.1450 0.1215 0.1546; 0.1042 0.1155 0.3989; 0.1462 0.1117 0.6440; 0.1198 0.1275 0.8874; 0.0757 0.3534 0.1207; 0.1602 0.3631 0.3780; 0.0819 0.3533 0.6213; 0.1720 0.3654 0.8749; 0.1403 0.6065 0.1492; 0.1073 0.6191 0.4013; 0.1508 0.6162 0.6522; 0.1157 0.6167 0.9015; 0.1040 0.8515 0.1477; 0.1612 0.8650 0.3849; 0.0915 0.8556 0.6228; 0.1542 0.8634 0.8751; 0.3899 0.1399 0.1500; 0.3540 0.1343 0.3995; 0.3938 0.1424 0.6508; 0.3624 0.1436 0.9023; 0.3305 0.3998 0.1223; 0.4127 0.3935 0.3755; 0.3322 0.3998 0.6235; 0.4240 0.4046 0.8728; 0.3884 0.6432 0.1523; 0.3580 0.6361 0.3999; 0.4034 0.6443 0.6502; 0.3650 0.6464 0.9014; 0.3372 0.8997 0.1170; 0.4098 0.8902 0.3788; 0.3392 0.8984 0.6260; 0.4233 0.9011 0.8692; 0.6367 0.1094 0.1477; 0.6035 0.1164 0.3971; 0.6401 0.1272 0.6436; 0.6048 0.1190 0.8970; 0.5790 0.3536 0.1217; 0.6621 0.3587 0.3729; 0.5850 0.3670 0.6261; 0.6755 0.3582 0.8698; 0.6365 0.6114 0.1572; 0.6095 0.6176 0.4058; 0.6537 0.6278 0.6557; 0.6147 0.6172 0.9060; 0.5827 0.8557 0.1303; 0.6600 0.8626 0.3872; 0.5984 0.8768 0.6397; 0.6872 0.8671 0.8877; 0.8742 0.1473 0.1597; 0.8564 0.1278 0.4055; 0.8921 0.1342 0.6483; 0.8533 0.1356 0.8896; 0.8256 0.4042 0.1095; 0.9094 0.3861 0.3706; 0.8330 0.3951 0.6215; 0.9249 0.4080 0.8644; 0.8921 0.6336 0.1548; 0.8553 0.6293 0.4035; 0.9028 0.6272 0.6461; 0.8690 0.6631 0.8986; 0.8354 0.8791 0.1440; 0.9055 0.8812 0.3953; 0.8539 0.8799 0.6596"}}, "run_times": ["tighter r²SCAN+rVV10 relaxations of the phases in our DFT code, 6 runs (95 atoms): 56 to 233 s each on 8 vCPUs (AMD EPYC, Intel Xeon).", "one route's r²SCAN+rVV10 relaxations and elastic bands in our DFT code, with starts and steps from PET-MAD, 3 runs (95 atoms): 619 to 1,872 s each on 8 vCPUs (AMD EPYC, Intel Xeon).", "a search for paths with PET-MAD, and its r²SCAN+rVV10 saddles in our DFT code, 2 runs (95 atoms): 1,243 to 1,967 s each on 16 vCPUs (Intel Xeon).", "r²SCAN+rVV10 single points in our DFT code, with a search for lower electronic states and Bader charges (95 atoms): 3,222 s on 8 vCPUs (Intel Xeon).", "the phases, bands and saddle relaxed again in r²SCAN, in our DFT code, with steps from PET-MAD (95 atoms): 3,133 s on 8 vCPUs (Intel Xeon).", "tighter r²SCAN relaxations of the phases in our DFT code (95 atoms): 582 s on 8 vCPUs (Intel Xeon).", "r²SCAN single points in our DFT code, with a search for lower electronic states (95 atoms): 1,674 s on 8 vCPUs (Intel Xeon).", "the phases, bands and saddle relaxed again in PBEsol, in our DFT code, with steps from PET-MAD (95 atoms): 1,155 s on 8 vCPUs (Intel Xeon).", "tighter PBEsol relaxations of the phases in our DFT code (95 atoms): 934 s on 8 vCPUs (Intel Xeon).", "PBEsol single points in our DFT code, with a search for lower electronic states (95 atoms): 182 s on 8 vCPUs (AMD EPYC 9755).", "the phases, bands and saddle relaxed again in LDA, in our DFT code, with steps from PET-MAD (95 atoms): 4,220 s on 8 vCPUs (Intel Xeon).", "tighter LDA relaxations of the phases in our DFT code (95 atoms): 218 s on 8 vCPUs (Intel Xeon).", "LDA single points in our DFT code, with a search for lower electronic states (95 atoms): 424 s on 8 vCPUs (Intel Xeon).", "HSE06 single points in our DFT code, with a search for lower electronic states (95 atoms): 2,545 s on 16 vCPUs (Intel Xeon).", "r²SCAN+rVV10 single points in our DFT code, with a search for lower electronic states and Berry phases (95 atoms): 5,630 s on 8 vCPUs (Intel Xeon).", "r²SCAN single points in our DFT code, with a search for lower electronic states and Berry phases (95 atoms): 2,651 s on 8 vCPUs (Intel Xeon).", "PBEsol single points in our DFT code, with a search for lower electronic states and Berry phases (95 atoms): 737 s on 8 vCPUs (Intel Xeon).", "LDA single points in our DFT code, with a search for lower electronic states and Berry phases (95 atoms): 929 s on 8 vCPUs (Intel Xeon)."]}